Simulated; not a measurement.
{"fragment": "Cl", "formula": "Cl", "covered_by": "Cl*, 7 in the cell, or 6.9 a nm²", "face": "RhAl(110)", "about": "Part of a network of reactions for the thermal atomic layer deposition of RhAl on itself. The slab was cut from the crystal at rev-vdW-DF2's lattice (a = 2.990 Å), and is 6.4 Å thick, with its lowest 50% of atoms held and Al and Rh outermost. In rev-vdW-DF2 it had the lowest surface energy of 8 endings of 5 low-index faces that aren't polar, each in its smallest cell, at chemical potentials midway between those of the film's equilibria with its two neighbouring solids. In rev-vdW-DF2's tests of this slab with Cl, CO and an adatom, a finer k-mesh than the energies' moved an energy of adsorption by up to 0.04 eV (2.3%), a wider cell (where the site was the same) by 0.009 eV (0.5%), and more held layers by 0.06 eV (3.7%), where the percentages are of those energies' mean size.", "method": "Plane-wave PAW DFT in our DFT code. rev-vdW-DF2 made the structures and vibrations, from starts that learned potentials proposed, and r²SCAN+rVV10, optB88-vdW and RPBE are single points on those structures. optB88-vdW is close kin to rev-vdW-DF2, so their agreement shows little. RPBE has no dispersion, so it binds large fragments too weakly, to the slab and to each other. A star marks what is adsorbed. Energies are electronic, with no zero-point energy unless they say so. PET-MAD ran with D3 dispersion. The slab is Al32Rh32, with its lowest 32 atoms held, in a cell of 1.01 nm² by 22.5 Å, with a dipole correction. Its k-mesh is 2×2 shifted for structures and 3×3 for energies, which are extrapolated from a Gaussian smearing of 0.2 eV. Each energy had a search for lower electronic states. rev-vdW-DF2's also tested for a magnet, and the other methods have spin only where it found one. In a bond or a structure the slab's atoms are marked (s) and the layer's (l), and z is from the slab's highest atom under the layer alone. Atoms count as bonded within 1.22 times the sum of their covalent radii plus 0.1 Å, and hollows of different stacking aren't told apart. Wavenumbers are with the slab held still, so by the reduced mass the stretch of a bond to one of its atoms is too low, by up to about half where that atom is much the lighter. The layer is held still too, so the stretch of a heavy atom's bond to one of its light atoms can be several times too low. The layer's copies are spectators, and whatever the equation names is added to them. Every structure has that same count, which stay whole on the slab but are arranged anew, and its energy is taken against the layer alone, as its own search arranged it, which needn't be the lowest way. What is added can squeeze the spectators into the rest of a small cell, which can cost more than on a wide face at this coverage. Only a metal atom that is added, bare or in a complex, may bond to spectators, and not if one of its ligands is their like. Any other bond to one counts as another species, and so as another step. Whether such a layer would form, or last at a process's temperature, isn't tested here.", "the_layer_alone_in_rev-vdW-DF2": {"copies_by_their_bonds": {"Cl to 1 Al and 1 Rh": 4, "Cl to 2 Al and 1 Rh": 2, "Cl to 1 Al and 2 Rh": 1}}, "known_errors": ["Against 9 binding energies of H, O and small molecules on Ru, Rh and Ir, derived from measurements, the mean absolute error was 0.33 eV (29% of the mean size) in rev-vdW-DF2, 0.49 (43%) in r²SCAN+rVV10, 0.33 (29%) in optB88-vdW and 0.29 (25%) in RPBE. In rev-vdW-DF2, all of them were too strong. RPBE's error is mostly that of NH₃ and two alkanes, which it binds too weakly or not at all. In rev-vdW-DF2, 7 differences between them of over 0.2 eV (0.61 on average) were 25% off, and 100% had the right sign. So rev-vdW-DF2 missed our pass mark (0.2 eV and 25%, with differences under 50% off and 85% right in sign). Trends between faces are barely tested. No measured case had a halogen, a precursor or a large ligand, or was on Mo or a compound.", "That check is of clean faces. Among spectators only two values were checked, water's binding among O on Ru and CO's barrier to burning among O on Rh (with 0.44 of a layer, against the measured 0.5), and the mean absolute error was 0.18 eV (20% of the mean size) in rev-vdW-DF2, 0.33 (37%) in r²SCAN+rVV10, 0.18 (21%) in optB88-vdW and 0.27 (30%) in RPBE. These are too few for a pass.", "A lower arrangement may exist. A fragment that is no step's reactant has seldom had such a start.", "Of 161 random states and tops on covered faces, a search twice as long from another seed found one lower by over 0.1 eV for 29 (18%), by 1.12 eV at most, and only a higher one for 25. It found one for 1 of the 2 that had none.", "In 14 random cases with no spin in the narrower cells, VASP's r²SCAN+rVV10 gave the saddles' heights over their two ends within 0.008 eV of this program's on average (1.0% of their mean size), and 0.04 eV at worst."], "search": "The learned potential PET-MAD relaxed 72 starts, and then 32 changes to the lowest. Another learned potential relaxed the lowest again. DFT relaxed 4 of the proposed structures.", "reaction": "Cl(g) → Cl*", "its_energy_eV": {"covered": {"rev-vdW-DF2": -3.16, "r²SCAN+rVV10": -3.11, "optB88-vdW": -3.18, "RPBE": -2.56, "range": "0.62 eV, 21% of their mean size (0.07 eV without RPBE)", "signs": "agree"}, "clean": {"rev-vdW-DF2": -3.55, "r²SCAN+rVV10": -3.69, "optB88-vdW": -3.5, "RPBE": -3.0}}, "rise_from_the_clean_face_eV": {"rev-vdW-DF2": 0.39, "r²SCAN+rVV10": 0.58, "optB88-vdW": 0.32, "RPBE": 0.45, "range": "0.26 eV, 60% of their mean size (0.26 eV without RPBE)", "signs": "agree"}, "in_rev-vdW-DF2": {"bonded": "Cl to 1 Al and 1 Rh", "bonded_on_the_clean_face": "Cl to 1 Al and 2 Rh", "bonds_to_the_slab_Å": {"Cl1–Al(s)": [2.33], "Cl1–Rh(s)": [2.54]}, "bader_charge_e": -0.66, "work_function_eV": {"the_layer_alone": 5.66, "with_it": 5.77}, "wavenumbers_cm-1": "90 134 237", "to_the_nearest_spectators_Å": ["Cl1–Cl(l) 3.58", "Cl1–Cl(l) 3.58", "Cl1–Cl(l) 3.75"], "structure_Å": "Cl1 0.00 0.00 1.83; Al(s) 1.37 0.23 -0.04; Rh(s) -1.26 0.28 -0.36; Cl(l) -0.12 -3.57 1.83; Cl(l) 3.33 1.31 1.83; Cl(l) -0.12 3.75 1.83"}, "run_times": ["a search for a fragment's layers with the learned potential PET-MAD (80 atoms): 2,173 s on 16 vCPUs (AMD EPYC).", "anneals by molecular dynamics, and relaxations with a learned potential, and not DFT, 2 runs (71 to 72 atoms): 98 to 99 s each on one shared H100.", "relaxations with a learned potential, and not DFT, 3 runs (71 to 72 atoms): 1 s each on one shared H100.", "rev-vdW-DF2 relaxation of a slab in our DFT code, 12 runs (71 to 72 atoms): 30 to 99 s each on 16 vCPUs (AMD EPYC, Intel Xeon).", "rev-vdW-DF2 single point on a slab in our DFT code, with a search for lower electronic states, 5 runs (71 to 72 atoms): 10 to 239 s each on 16 vCPUs (AMD EPYC, Intel Xeon).", "a search for a fragment's poses with the learned potential PET-MAD (65 atoms): 50 s on 16 vCPUs (Intel Xeon).", "a search for a fragment's poses among spectators with the learned potential PET-MAD (72 atoms): 201 s on 16 vCPUs (AMD EPYC).", "r²SCAN+rVV10 single point on a slab in our DFT code, with a search for lower electronic states, 2 runs (71 to 72 atoms): 96 to 119 s each on 16 vCPUs (AMD EPYC).", "optB88-vdW single point on a slab in our DFT code, with a search for lower electronic states, 2 runs (71 to 72 atoms): 37 to 46 s each on 16 vCPUs (AMD EPYC, Intel Xeon).", "RPBE single point on a slab in our DFT code, with a search for lower electronic states, 2 runs (71 to 72 atoms): 30 to 79 s each on 16 vCPUs (AMD EPYC, Intel Xeon).", "rev-vdW-DF2 force constants of an adsorbate by finite differences in our DFT code (72 atoms): 49 s on 16 vCPUs (AMD EPYC)."]}